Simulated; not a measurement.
{"formula": "Mn3C", "space_group": "Pnma", "property": "orbital make-up of the electronic states", "method": {"name": "r²SCAN, with Löwdin's projections of the states", "program": "our DFT code", "known_error": "In our tests on 61 crystals, our DFT code and VASP agreed within 0.05 eV on a centre and 1 point on a share nine times in ten, but another choice of orbitals often changes a share by 10 to 60% of itself, and typically moves a centre by 0.1 eV, or by 0.3 for an early metal's d and 0.7 for a metal's p."}, "notes": ["Our DFT code projects the states on free atoms' orbitals, made orthogonal by Löwdin's method, and our own script averages over energy, so counts and shares are approximate.", "A shell's centre is the mean energy of the middle 80% of its filled states, over all its element's atoms, and its marks are the means around their 10% and 90% points. Its count includes its share of the bonds, so a formally empty shell has one too.", "Energies are from the Fermi level, and states are counted down to −12 eV, or −17 for C 2p. A shell may have gaps between its marks, so its centre is a mean and needn't be a level. Weight in a distant band can pull a mark far out, and the centre too.", "Densities of states are of both spins, and are converged to about 5%, except beside narrow peaks and in dips. Those at the Fermi level are averaged over about 0.1 eV, so beside a steep edge they take in its tail.", "The rest of the states lies in shells that aren't named, such as most elements' outer s, or in no orbital, as between the atoms. Most metals' empty p shells aren't projected on, so their neighbours' counts and shares take in part of that weight.", "The remaining notes are on the crystal's structure and ground state.", "A real form can lie above another if it is made at high pressure or temperature. DFT can also misrank two forms, as r²SCAN puts rutile above anatase, and hcp Co above bcc.", "r²SCAN can give a metal moments that are too large, or that the real one lacks, and can choose the wrong order."], "caution": "The crystal's structure or ground state is in some doubt; see the notes after the results.", "structure": {"cell": {"a": 5.211, "b": 7.033, "c": 4.684}, "sites": [["Mn", "4c", 0.0439, 0.25, 0.1677], ["Mn", "8d", 0.1744, 0.0701, 0.6677], ["C", "4c", 0.3748, 0.25, 0.9337]], "relaxed_in": "r²SCAN", "starting_structure": "a calculated one from the Materials Project"}, "values": {"filled_shells": {"Mn 3d": {"electrons_per_atom": 5.6, "centre_eV": -2.7, "lower_mark_eV": -5.0, "upper_mark_eV": -0.7}, "C 2p": {"electrons_per_atom": 3.6, "centre_eV": -4.85, "lower_mark_eV": -6.7, "upper_mark_eV": -1.7}}, "states_at_the_fermi_level_per_eV_per_atom": 0.54, "mean_states_per_eV_per_atom_in_ranges_from_the_fermi_level": {"−1.5 to 0 eV": 0.84, "−0.3 to 0 eV": 0.81, "0 to 0.3 eV": 0.38, "0 to 1.5 eV": 0.73}, "shares_at_the_fermi_level_percent": {"Mn 3d": 82, "C 2p": 7, "the rest": 12}, "states_at_the_fermi_level_per_eV_per_atom_of_its_element": {"Mn 3d": 0.58, "C 2p": 0.14}}, "ground_state": {"method": "r²SCAN", "program": "our DFT code", "energy_above_hull_meV_per_atom": 98, "magnetic_order": "ferrimagnetic", "kind_of_order_is_decided_in_this_method": false}, "notes_on_the_results": {"notes": ["Within 1.5 eV of the Fermi level the density of states, per eV and atom and averaged over about 0.1 eV, is highest (1.27) at +1.40 eV. Within 1.5 eV of the Fermi level it is lowest (0.30) at +0.30 eV.", "The remaining notes are on the crystal's structure and ground state.", "Another structure of this formula, one built by analogy with a form of Fe₃C, in space group P6_322, lies 29 meV per atom below the crystal.", "The magnetic order is undecided, since the lowest states are too close to rank with confidence."]}, "run_times": {"this_property": ["Our DFT code, r²SCAN single point with density of states (16 atoms, 280 k-points, 1,820-point k-mesh for the density of states, spin-polarised): 1.7 min on 16 vCPUs (AMD EPYC)."]}}